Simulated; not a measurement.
{"formula": "Ni4PdAu", "space_group": "F-43m", "property": "plasma frequency and Fermi velocity", "method": {"name": "r²SCAN", "program": "The DFT code and BoltzTraP2 26.3.1", "known_error": "In our tests on 28 metals, its plasma frequencies missed the measured ones by 13% in the median and were mostly too high, most of all in the magnets Fe and FeSn, at 1.7 and 2.6 times the measured."}, "notes": ["BoltzTraP2 interpolated the bands from 104 irreducible k-points. The sums over the Fermi surface are at 300 K, without spin–orbit coupling. The plasma frequency is Drude's, unscreened. All electrons are taken to have one mean free path λ, which isn't calculated. Correlations that make electrons heavier are left out.", "These are the figures of the magnetic order that is given, and can change much with that order.", "The remaining notes are on the crystal's structure and ground state.", "r²SCAN can give a metal moments that are too large, or that the real one lacks, and can choose the wrong order."], "values": {"plasma_frequency_eV": 4.86, "rms_fermi_velocity_1e5_m_per_s": 3.55, "resistivity_times_mean_free_path_1e-16_ohm_m2": 9.9, "spin_polarisation_of_current_percent": 38}, "structure": {"cell": {"a": 6.675}, "sites": [["Ni", "16e", 0.6253, 0.6253, 0.6253], ["Pd", "4a", 0, 0, 0], ["Au", "4c", 0.25, 0.25, 0.25]], "relaxed_in": "r²SCAN", "starting_structure": "a calculated one from the Alexandria database"}, "ground_state": {"method": "r²SCAN", "program": "dft", "energy_above_hull_meV_per_atom": 126, "magnetic_order": "ferromagnetic"}, "notes_on_the_results": {"notes": ["The mean plasma frequency is 4.03 eV for the majority spin and 2.71 eV for the minority spin, which add in squares. In these sums the two spins have 0.14 and 0.75 states per eV and atom, with root-mean-square velocities of 7.35 and 2.16 × 10⁵ m/s. With one relaxation time, the current's spin polarisation is 38%, in favour of the majority spin."]}, "run_times": {"this_property": ["r²SCAN single point with band energies, 2 runs (6 atoms, 12×12×12 k-mesh, spin-polarised): 55 s (bands at 45 k-points) and 68 s (bands at 104 k-points) on 4 vCPUs (Intel Xeon).", "r²SCAN single point with band energies (6 atoms, 12×12×12 k-mesh, bands at 320 k-points, spin-polarised): 35 s on 16 vCPUs (Intel Xeon).", "BoltzTraP2, band interpolation and Boltzmann transport, 2 runs (6 atoms, 19 bands): 36 s (104 irreducible k-points) and 37 s (45 irreducible k-points) on 4 vCPUs (Intel Xeon).", "Together these used 22 vCPU-minutes."]}}